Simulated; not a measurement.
{"formula": "InAs", "space_group": "F-43m", "property": "point defect", "of": {"defect": "La on In's site"}, "method": {"name": "r²SCAN+rVV10 supercell at one k-point, searched from several starting structures in PBEsol, corrected for its size, and set against HSE06's band edges, with the energies of the states that are stable or nearly so from a larger supercell of 128 atoms", "program": "VASP 6.6.1, with our DFT code for the band edges and the permittivity, and pydefect 0.10.1 for the correction", "known_error": "This sort of defect wasn't checked systematically, but donors' levels deeper than 0.1 eV were 0.4 eV from measured ones on average, and anion vacancies' 0.6 eV; formation energies were 0.5 eV off for Schottky and Frenkel pairs, nearly all in halides, and a like calculation of neutral oxygen vacancies was 0.8 eV off; those tests had no larger supercell. This method failed a later check on impurities in Ge, which was that check's only host with a gap under 1 eV. It missed 7 of 21 measured levels, and we allowed at most a fifth. With each missed one put at a band edge, it was off by 24% of the gap on average, and a guess of mid-gap by 23%. That leaves out 9 more, which it hadn't settled or hadn't been run for."}, "notes": ["Charges from +2 to −2 were calculated, in a supercell of 54 atoms whose images lie 12.9 Å apart. There, at one mean-value k-point, away from Γ, VASP relaxed 15 defect structures with PBEsol, and then, with r²SCAN+rVV10, the best at each charge that the defect held. A relaxation stops, often at its first step in the second functional, once it is predicted to gain under 4 meV more in the first or 8 meV in the second, and that gain is counted. One that runs out of steps may have up to 50 meV left. The size correction (after Kumagai and Oba) uses a static permittivity of 14.9, from our DFT code's perturbation theory with r²SCAN. That functional gives this crystal a direct gap of only 0.15 eV, so the permittivity is a rough one, from a coarse k-mesh that avoids the points of high symmetry.", "Where La has a partly filled d or f shell, its levels are less sure, since r²SCAN misplaces such a shell.", "An electron that might trap itself beside it wasn't sought. Only the nearest neighbours are listed, so longer bonds may be left out."], "caution": "Some of these results are doubtful; see the notes after them.", "structure": {"cell": {"a": 6.082}, "sites": [["In", "4a", 0, 0, 0], ["As", "4c", 0.25, 0.25, 0.25]], "relaxed_in": "r²SCAN+rVV10", "starting_structure": "a measured one from the Crystallography Open Database"}, "values": {"host_band_gap_eV": 0.43, "stable_charges": [0], "transition_levels": [], "formation_energy_with_fermi_level_at_valence_band_top_eV": {"+2": 2.33, "0": 2.09}, "formation_energy_with_fermi_level_in_mid_gap_eV": 2.09, "growth_for_these_energies": {"favours_the_defect": "most", "chemical_potentials_from_elements_at_0_K_eV": {"La": -3.58, "In": -0.63}, "in_equilibrium_with": ["solid LaAs from the Materials Project"]}}, "ground_state": {"method": "r²SCAN+rVV10", "program": "our DFT code", "energy_above_hull_meV_per_atom": 0, "magnetic_order": "none"}, "notes_on_the_results": {"notes": ["Aligned by the mean electrostatic potential, HSE06's valence-band top lies 0.14 eV below r²SCAN+rVV10's, and its conduction-band bottom 0.16 eV above r²SCAN+rVV10's, whose gap is 0.13 eV with the supercell's settings. Unless it is said below, a deep level stays put while those edges move, so its depth changes by that edge's shift.", "With r²SCAN+rVV10, VASP also relaxed the states that are stable or nearly so in a larger supercell, of 128 atoms whose images lie 17.2 Å apart, and corrected them likewise. That changed their energies by +0.06 eV at +2, +0.04 eV at +1 and +0.11 eV at 0. The results include those changes, while the structures and any other state's energy are the first cell's. Counting from the valence-band top, the first cell alone gave no level in the gap. A still larger cell might move the formation energy by up to as much again, either way.", "The defect is neutral at every Fermi level, with no level in the gap. No positive state was found to be stable in the gap (though the crossing (+1/0) lies only 0.02 eV inside the valence band).", "At a charge of 0, it has 4 As at 2.83 to 3.35 Å, where In had 4 As at 2.63 Å, and lies 1.4 Å off the site.", "At a charge of +2 it or the atoms near it can rearrange, but the best such structure that was found misses being stable by 0.24 eV where it comes nearest: it has 4 As at 2.92 to 3.06 Å, where In had 4 As at 2.63 Å, and lies 1.2 Å off the site, and 2 As atoms have moved 0.8 Å away from the defect's site.", "These numbers aren't settled, and are only for information. With the Fermi level at the valence-band top, the formation energy came out at 2.10 eV at a charge of +1.", "The functionals r²SCAN+rVV10, HSE06 and DD-RSH-CAM agree that this defect stays neutral, with no donor or acceptor level. Further charges may be stable in HSE06 and DD-RSH-CAM. These results aren't independent: each hybrid starts from r²SCAN+rVV10's structures and spins and tries no other charge, and r²SCAN+rVV10 takes HSE06's band edges.", "Across a series of dopants on In's site in this crystal, r²SCAN+rVV10 and HSE06 only partly agree on the trend of the levels that both give as values. Among 14 dopants, 27 pairs of those levels have the same charges and lie at least 5% of the gap apart in some functional, and both put 20 of these pairs in the same order. That leaves out any level that one of them doesn't settle, on which they may agree less. On whether a dopant can turn positive, negative, both or neither anywhere in the gap, they agree for 20 of the 21 whose stable charges both give. DD-RSH-CAM has too few of those levels to be compared.", "The remaining notes are on the crystal's structure and ground state.", "In r²SCAN+rVV10, a gap as narrow as this crystal's is often half the real one, or less."]}, "run_times": {"this_property": ["Our DFT code, r²SCAN single point, 2 runs (2 atoms): 2 s (6×6×6 k-mesh) and 6 s (9×9×9 k-mesh) on 4 vCPUs (AMD EPYC 9R45).", "Our DFT code, r²SCAN single point with band energies, 4 runs (2 atoms, 7×7×7 k-mesh): from 3 s (bands at 2 k-points) to 5 s (bands at 4 k-points) on 4 vCPUs, summing to 16 s.", "Our DFT code, HSE06 single point with band energies, 2 runs (2 atoms, 7×7×7 k-mesh): 5 s (bands at 1 k-point) and 17 s (bands at 2 k-points) on 16 vCPUs (AMD EPYC).", "Our DFT code, r²SCAN DFPT permittivity and Born charges with their ground state (2 atoms, 5×5×5 k-mesh): 16 s on 4 vCPUs (Intel Xeon Platinum 8488C).", "Our DFT code, r²SCAN DFPT Γ-point phonons with their ground state (2 atoms, 5×5×5 k-mesh): 31 s on 4 vCPUs (Intel Xeon Platinum 8259CL).", "pydefect, finite-size charge corrections, 16 runs: 2 s each on 4 vCPUs, summing to 32 s.", "Its runs, timed or not, include those on the perfect crystal, and any on an element, but not those behind its hull of competing phases."]}}